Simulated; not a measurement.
{"material": "amorphous ScYO₃ on GaAs", "family": "amorphous insulators on silicon, germanium and other cubic channels", "design": {"channel": "GaAs", "host": "Y", "guest": "Sc", "share": 0.5, "nitrogen": 0}, "what": "one cell of amorphous ScYO₃", "formula": "Sc20Y20O60", "method": "Quenched from the melt with the learned potential PET-MAD, which also gave the vibrations, and relaxed with its cell in r²SCAN (our DFT code). The gap with vibrations is from one snapshot, so its difference from the gap at rest is noisy. A gap is at Γ. It passes over one filled level for every 20 anions, and up to as many empty ones that are spread over fewer than ten atoms. The optical permittivity is from r²SCAN in VASP.", "check_against_measurements": {"summary": "This method failed its check, against internal photoemission from one group on 12 channels and photoemission from seven groups on silicon. Between channels, a change in the insulator's conduction edge over the channel's valence edge was 0.68 eV off (root mean square), where 0.5 was allowed and predicting no change gives 0.70. A change of insulator was 0.69 eV off for electrons, against 0.64, and 0.87 for holes, against 0.92. Without silica, both were about twice as far off as predicting no change. Against internal photoemission, the conduction edges of insulators other than silica lay 0.5 eV too low on silicon, on average, and 0.5 eV too high on germanium. Barriers for holes were 0.7 eV too high on average, and Al₂O₃'s and HfO₂'s on silicon 0.9 to 2.3 eV too high. Nine of the alloy channels weren't compared, SiGe among them. The channel's gap, which the barrier for electrons subtracts, is unchecked, as are the density, the permittivity and the bonds.", "properties": {}}, "caveats": ["By our own rule, a cell is partly crystallised if its cations' strongest Bragg peak is over half a perfect crystal's. Glassy ones have 0.15 to 0.4 of it, and some lie between.", "The hybrid's gaps of these glasses can miss those of real films by about 2 eV either way. Silica's is 9.9 eV against a measured 8.9 (Afanas'ev and Stesmans, 2000)."], "quench_ps": 14.1, "partly_crystallised": false, "density_g_cm3": 4.455, "optical_permittivity_zz": 3.994, "gap_ev": {"r2scan": 4.431, "hse06": 5.489, "dielectric_dependent_pbe0": 6.238, "dielectric_dependent_pbe0_with_vibrations": 6.09}, "cations": {"Sc": {"anions_around": 5.65, "median_bond_angstrom": 2.092}, "Y": {"anions_around": 6.45, "median_bond_angstrom": 2.298}}, "largest_force_left_ev_angstrom": 0.032, "structure_from_learned_potential": {"lattice_angstrom": [[11.14, 0.0, 0.0], [0.0, 11.14, 0.0], [0.0, 0.0, 11.14]], "sites_fractional": [["O", 0.0543, 0.4956, 0.6041], ["Y", 0.5409, 0.0572, 0.6393], ["O", 0.5432, 0.0241, 0.3358], ["O", 0.1229, 0.9437, 0.0812], ["Sc", 0.7891, 0.9396, 0.999], ["Y", 0.7077, 0.1047, 0.2481], ["O", 0.4552, 0.58, 0.6453], ["Y", 0.348, 0.5705, 0.2545], ["O", 0.2967, 0.5149, 0.4516], ["O", 0.508, 0.3795, 0.9349], ["Sc", 0.0175, 0.0519, 0.7538], ["O", 0.7657, 0.1852, 0.4188], ["Y", 0.85, 0.5755, 0.5885], ["O", 0.9631, 0.189, 0.86], ["O", 0.2127, 0.9625, 0.5941], ["Sc", 0.2162, 0.8363, 0.2257], ["Sc", 0.806, 0.2468, 0.7775], ["Sc", 0.0323, 0.0388, 0.2239], ["O", 0.6879, 0.5613, 0.7667], ["Sc", 0.8915, 0.419, 0.2807], ["O", 0.8325, 0.3784, 0.6492], ["O", 0.7753, 0.4619, 0.4254], ["Y", 0.5112, 0.1788, 0.9493], ["Sc", 0.2951, 0.7005, 0.9653], ["O", 0.758, 0.3155, 0.9376], ["O", 0.9191, 0.6874, 0.731], ["O", 0.6594, 0.0514, 0.921], ["O", 0.6923, 0.8087, 0.8611], ["O", 0.4844, 0.689, 0.3874], ["Y", 0.5527, 0.4228, 0.7378], ["Y", 0.0982, 0.8277, 0.4988], ["O", 0.8818, 0.7941, 0.0667], ["Sc", 0.3285, 0.3969, 0.941], ["O", 0.9756, 0.6736, 0.4486], ["O", 0.1211, 0.1742, 0.1327], ["O", 0.7973, 0.9395, 0.3506], ["O", 0.1739, 0.2283, 0.6111], ["O", 0.9019, 0.1519, 0.6398], ["O", 0.5533, 0.203, 0.1446], ["Y", 0.8033, 0.6359, 0.9113], ["Sc", 0.0412, 0.8173, 0.9783], ["Sc", 0.7114, 0.3123, 0.5243], ["Sc", 0.295, 0.1726, 0.739], ["O", 0.708, 0.7233, 0.5756], ["O", 0.393, 0.1513, 0.5669], ["O", 0.2143, 0.7231, 0.6282], ["Y", 0.9166, 0.2434, 0.041], ["O", 0.2739, 0.9962, 0.291], ["Sc", 0.2863, 0.8766, 0.7319], ["Y", 0.2254, 0.0985, 0.4568], ["O", 0.1583, 0.7139, 0.0928], ["O", 0.4631, 0.8483, 0.601], ["O", 0.5557, 0.4006, 0.5127], ["O", 0.1853, 0.0372, 0.8252], ["O", 0.0525, 0.872, 0.3006], ["O", 0.6367, 0.2351, 0.6917], ["O", 0.6447, 0.885, 0.1065], ["Y", 0.5956, 0.7012, 0.1626], ["Sc", 0.362, 0.6816, 0.5229], ["O", 0.7868, 0.3041, 0.1915], ["O", 0.7048, 0.7008, 0.3236], ["O", 0.4156, 0.7826, 0.8522], ["Sc", 0.6104, 0.5529, 0.4027], ["O", 0.0389, 0.3772, 0.3816], ["O", 0.4333, 0.0429, 0.8005], ["Y", 0.8175, 0.8536, 0.7025], ["O", 0.2362, 0.7288, 0.3731], ["Sc", 0.053, 0.5592, 0.1042], ["Y", 0.3648, 0.3476, 0.5246], ["O", 0.3059, 0.412, 0.1173], ["Y", 0.8849, 0.763, 0.276], ["O", 0.0286, 0.1042, 0.3989], ["O", 0.0176, 0.3838, 0.1269], ["O", 0.303, 0.2224, 0.9233], ["Y", 0.1058, 0.6122, 0.7617], ["O", 0.9264, 0.9315, 0.862], ["O", 0.251, 0.5479, 0.8885], ["Sc", 0.2202, 0.0797, 0.0045], ["O", 0.3925, 0.0355, 0.06], ["Y", 0.0078, 0.3056, 0.5617], ["O", 0.1738, 0.7869, 0.8547], ["O", 0.5447, 0.504, 0.2445], ["O", 0.9119, 0.5795, 0.2091], ["O", 0.678, 0.579, 0.0441], ["O", 0.1597, 0.5225, 0.2541], ["Y", 0.5192, 0.9107, 0.9573], ["Sc", 0.8662, 0.0449, 0.4889], ["Y", 0.5638, 0.716, 0.7216], ["Sc", 0.4169, 0.104, 0.2398], ["O", 0.9638, 0.9298, 0.6024], ["Sc", 0.1146, 0.5496, 0.4275], ["O", 0.998, 0.6067, 0.9383], ["O", 0.3996, 0.7214, 0.1202], ["O", 0.3063, 0.2473, 0.3383], ["O", 0.8714, 0.0629, 0.1245], ["Y", 0.6364, 0.3943, 0.0944], ["Sc", 0.1748, 0.3337, 0.2227], ["O", 0.7082, 0.9724, 0.5825], ["Y", 0.624, 0.8525, 0.4358], ["O", 0.3704, 0.3417, 0.7273]]}, "structure_after_r2scan": {"lattice_angstrom": [[10.984, 0.056, 0.276], [0.056, 11.655, 0.055], [0.276, 0.055, 10.598]], "sites_fractional": [["O", 0.0383, 0.4994, 0.6245], ["Y", 0.5696, 0.1219, 0.5812], ["O", 0.5331, 0.0245, 0.3648], ["O", 0.1442, 0.9421, 0.0696], ["Sc", 0.7978, 0.9438, 0.011], ["Y", 0.6988, 0.0875, 0.2543], ["O", 0.5162, 0.5681, 0.5819], ["Y", 0.3337, 0.5661, 0.2493], ["O", 0.3015, 0.5147, 0.4555], ["O", 0.5101, 0.3903, 0.9393], ["Sc", 0.0316, 0.0631, 0.7419], ["O", 0.7347, 0.1572, 0.4368], ["Y", 0.8407, 0.5801, 0.6087], ["O", 0.9656, 0.209, 0.8539], ["O", 0.2252, 0.9505, 0.5743], ["Sc", 0.2258, 0.8301, 0.2094], ["Sc", 0.7796, 0.1942, 0.807], ["Sc", 0.0382, 0.0271, 0.2194], ["O", 0.6962, 0.5634, 0.7825], ["Sc", 0.9168, 0.4413, 0.2884], ["O", 0.7943, 0.3736, 0.6548], ["O", 0.7705, 0.5013, 0.4246], ["Y", 0.5276, 0.1985, 0.9523], ["Sc", 0.3007, 0.7092, 0.9493], ["O", 0.7371, 0.2859, 0.971], ["O", 0.9195, 0.7006, 0.7574], ["O", 0.6933, 0.0564, 0.9032], ["O", 0.6875, 0.8047, 0.8793], ["O", 0.4729, 0.6891, 0.3502], ["Y", 0.5911, 0.4082, 0.7201], ["Y", 0.0974, 0.8311, 0.4913], ["O", 0.8852, 0.7945, 0.0572], ["Sc", 0.3372, 0.4061, 0.9023], ["O", 0.9698, 0.6762, 0.4552], ["O", 0.1184, 0.1703, 0.1246], ["O", 0.7961, 0.9343, 0.3552], ["O", 0.1435, 0.1922, 0.6384], ["O", 0.8834, 0.1444, 0.6491], ["O", 0.5541, 0.202, 0.1622], ["Y", 0.8124, 0.6328, 0.942], ["Sc", 0.052, 0.8388, 0.9647], ["Sc", 0.7627, 0.3246, 0.4651], ["Sc", 0.3069, 0.1832, 0.7297], ["O", 0.7166, 0.7381, 0.5937], ["O", 0.3795, 0.1709, 0.5487], ["O", 0.1926, 0.6908, 0.5917], ["Y", 0.9167, 0.2445, 0.0524], ["O", 0.2667, 0.9911, 0.2848], ["Sc", 0.3181, 0.9035, 0.7217], ["Y", 0.2121, 0.1046, 0.4566], ["O", 0.1474, 0.7087, 0.0746], ["O", 0.4506, 0.8094, 0.5966], ["O", 0.5832, 0.3267, 0.5246], ["O", 0.1996, 0.0425, 0.8221], ["O", 0.0516, 0.8624, 0.2886], ["O", 0.6077, 0.2221, 0.7537], ["O", 0.636, 0.9175, 0.1149], ["Y", 0.5801, 0.7371, 0.1609], ["Sc", 0.3649, 0.6774, 0.5104], ["O", 0.7852, 0.3281, 0.2358], ["O", 0.6948, 0.7172, 0.3218], ["O", 0.4278, 0.8003, 0.8519], ["Sc", 0.6038, 0.5693, 0.4027], ["O", 0.9531, 0.3387, 0.44], ["O", 0.4403, 0.0381, 0.7627], ["Y", 0.8172, 0.861, 0.7182], ["O", 0.2293, 0.7135, 0.3532], ["Sc", 0.0736, 0.5446, 0.0882], ["Y", 0.399, 0.3537, 0.4798], ["O", 0.2657, 0.4453, 0.0893], ["Y", 0.8877, 0.7517, 0.2774], ["O", 0.0245, 0.0842, 0.3931], ["O", 0.0175, 0.3772, 0.1319], ["O", 0.317, 0.2321, 0.9227], ["Y", 0.105, 0.6181, 0.766], ["O", 0.9373, 0.9495, 0.8678], ["O", 0.2823, 0.5675, 0.8558], ["Sc", 0.2347, 0.0859, 0.9986], ["O", 0.408, 0.0468, 0.0501], ["Y", 0.9904, 0.3157, 0.6374], ["O", 0.1824, 0.7937, 0.8333], ["O", 0.507, 0.4606, 0.2924], ["O", 0.9188, 0.5868, 0.1831], ["O", 0.6597, 0.5831, 0.0785], ["O", 0.1279, 0.4868, 0.2921], ["Y", 0.5354, 0.9369, 0.9239], ["Sc", 0.8637, 0.0416, 0.4932], ["Y", 0.5671, 0.6998, 0.7296], ["Sc", 0.4152, 0.0952, 0.2411], ["O", 0.9684, 0.936, 0.6063], ["Sc", 0.1213, 0.5688, 0.4611], ["O", 0.9941, 0.5432, 0.9269], ["O", 0.382, 0.7297, 0.1192], ["O", 0.3023, 0.2403, 0.3153], ["O", 0.8743, 0.0645, 0.1275], ["Y", 0.6301, 0.3961, 0.125], ["Sc", 0.1798, 0.3254, 0.2], ["O", 0.6961, 0.9728, 0.6011], ["Y", 0.623, 0.8574, 0.455], ["O", 0.3719, 0.3553, 0.7105]]}, "run_times": ["r²SCAN and HSE06 on the channel's crystal in our DFT code (8 atoms): 46 s on 16 vCPUs (Intel Xeon).", "melt, quench and vibrations of the glass with PET-MAD, 6 runs (100 atoms): 1,968 to 2,043 s each on 4 vCPUs (AMD EPYC).", "r²SCAN relaxation of the glass in our DFT code, 6 runs (100 atoms): 74 to 296 s each on 16 vCPUs (AMD EPYC).", "levels of the glass in our DFT code, once with HSE06 and twice with dielectric-dependent PBE0, 6 runs (100 atoms): 212 to 437 s each on 16 vCPUs (AMD EPYC, Intel Xeon).", "melt and quench of the insulator on the channel with PET-MAD, 10 runs (230 atoms): 537 to 1,473 s each on 16 vCPUs (AMD EPYC, Intel Xeon).", "r²SCAN relaxation of the stack in our DFT code, 10 runs (230 atoms): 190 to 780 s each on 16 vCPUs (AMD EPYC, Intel Xeon)."]}